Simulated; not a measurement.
{"material": "amorphous Si₀.₉Zr₀.₁O₁.₂₂N₀.₅₂ on 4H-SiC", "family": "amorphous insulators on GaN and silicon carbide", "design": {"channel": "4H-SiC", "host": "Si", "guest": "Zr", "share": 0.1, "nitrogen": 0.3}, "what": "one periodic stack of amorphous Si₀.₉Zr₀.₁O₁.₂₂N₀.₅₂ and 4H-SiC(0001), with two interfaces", "formula": "Zr4C120H24N24O56Si156", "method": "Quenched from the melt with the learned potential PET-MAD, and partly relaxed in r²SCAN with the channel's inner planes held. The barriers use this stack's line-up, HSE06 edges for the channel, and dielectric-dependent PBE0 edges for the vibrating glass. The channel is two mirrored halves, whose backs are capped with hydrogen and face each other across a gap.", "check_against_measurements": {"summary": "Barriers for holes were compared with 18 photoemission values from three groups, mostly of simple oxides on GaN. A change of insulator within one group's values was 0.63 eV off, against 1.03 eV for predicting no change, but among the metal oxides alone it was hardly better than predicting no change. Barriers for electrons failed the same check (1.6 eV off, no better than no change), and oxynitrides, the interface's own dipole and the other properties are unchecked.", "properties": {"barrier for holes": {"bar": "missed, with an error in a change of 0.63 eV, where 0.5 was allowed and predicting no change gives 1.03", "least_change_taken_as_resolved": "0.65 eV"}}, "failed": {"barrier for electrons": "an error in a change of 1.63 eV, against a bar of 0.50 and 1.60 for predicting no change"}}, "known_limit": "Against 12 measured cases on GaN and SiC, ten of this method's conduction edges were within about 0.8 eV, as often high as low. MgO's was about 3 eV too low, and that of an oxide of Al and Ti 1.5 eV too high. So a change in the barrier for electrons between insulators was no better than predicting none.", "caveats": ["By our own rule, a cell is partly crystallised if its cations' strongest Bragg peak is over half a perfect crystal's. Glassy ones have 0.15 to 0.4 of it, and some lie between.", "The hybrid's gaps of these glasses can miss those of real films by about 2 eV either way. Silica's is 9.9 eV against a measured 8.9 (Afanas'ev and Stesmans, 2000), and MgO's barriers on GaN are 2.3 eV for holes and 0.1 for electrons, against a measured 1.2 and 2.8 (Supardan and colleagues, 2019)."], "against_photoemission": "This very pair wasn't compared. In the check's SiO₂ on 4H-SiC, the insulator's conduction edge over the channel's valence edge is 0.13 eV above one group's measured value, and the barrier for holes is 0.88 eV above one group's measured value. Nitrogen moves the valence edge, and this design may miss by another amount.", "quench_ps": 13.8, "partly_crystallised": false, "strongest_bragg_peak_of_the_cations": 0.262, "barriers_ev": {"electrons": 3.187, "holes": 0.37}, "r2scan_gap_at_one_k_point_ev": 1.039, "largest_force_left_ev_angstrom": 0.087, "structure_from_learned_potential": {"lattice_angstrom": [[9.228, 5.328, 0.0], [-9.228, 5.328, 0.0], [0.0, 0.0, 45.871]], "sites_fractional": [["Si", 0.9937, 0.4997, 0.5979], ["Si", 0.1661, 0.8387, 0.5972], ["Si", 0.0067, 0.9998, 0.6017], ["Si", 0.1658, 0.3372, 0.5999], ["Si", 0.3324, 0.6756, 0.5979], ["Si", 0.337, 0.1731, 0.5952], ["Si", 0.5001, 0.508, 0.5981], ["Si", 0.6629, 0.8326, 0.5979], ["Si", 0.4955, 0.0031, 0.5971], ["Si", 0.6672, 0.3359, 0.5965], ["Si", 0.8334, 0.6699, 0.5969], ["Si", 0.8331, 0.1677, 0.5904], ["C", 0.1617, 0.6668, 0.5847], ["C", 0.333, 0.0029, 0.5818], ["C", 0.1651, 0.1694, 0.5854], ["C", 0.3312, 0.5045, 0.585], ["C", 0.5009, 0.8388, 0.5837], ["C", 0.5032, 0.3416, 0.5837], ["C", 0.6669, 0.6702, 0.5834], ["C", 0.8363, 0.0002, 0.5868], ["C", 0.6654, 0.167, 0.5833], ["C", 0.832, 0.5023, 0.5832], ["C", 0.9991, 0.8363, 0.5839], ["C", 0.9994, 0.3358, 0.5838], ["Si", 0.1655, 0.6666, 0.543], ["Si", 0.3329, 0.9998, 0.5418], ["Si", 0.1658, 0.1666, 0.5433], ["Si", 0.3329, 0.5006, 0.5432], ["Si", 0.4997, 0.8338, 0.5425], ["Si", 0.5008, 0.3356, 0.5424], ["Si", 0.6663, 0.6668, 0.5425], ["Si", 0.8344, 0.9992, 0.5427], ["Si", 0.6658, 0.1664, 0.5416], ["Si", 0.8333, 0.501, 0.5423], ["Si", 0.0003, 0.8345, 0.5428], ["Si", 0.0006, 0.3344, 0.542], ["C", 0.1667, 0.5, 0.5289], ["C", 0.3333, 0.8333, 0.5289], ["C", 0.1667, 1.0, 0.5289], ["C", 0.3333, 0.3333, 0.5289], ["C", 0.5, 0.6667, 0.5289], ["C", 0.5, 0.1667, 0.5289], ["C", 0.6667, 0.5, 0.5289], ["C", 0.8333, 0.8333, 0.5289], ["C", 0.6667, 1.0, 0.5289], ["C", 0.8333, 0.3333, 0.5289], ["C", 0.0, 0.6667, 0.5289], ["C", 0.0, 0.1667, 0.5289], ["Si", 0.1667, 0.5, 0.4876], ["Si", 0.3333, 0.8333, 0.4876], ["Si", 0.1667, 1.0, 0.4876], ["Si", 0.3333, 0.3333, 0.4876], ["Si", 0.5, 0.6667, 0.4876], ["Si", 0.5, 0.1667, 0.4876], ["Si", 0.6667, 0.5, 0.4876], ["Si", 0.8333, 0.8333, 0.4876], ["Si", 0.6667, 1.0, 0.4876], ["Si", 0.8333, 0.3333, 0.4876], ["Si", 0.0, 0.6667, 0.4876], ["Si", 0.0, 0.1667, 0.4876], ["C", 0.1667, 0.6667, 0.4739], ["C", 0.3333, 0.0, 0.4739], ["C", 0.1667, 0.1667, 0.4739], ["C", 0.3333, 0.5, 0.4739], ["C", 0.5, 0.8333, 0.4739], ["C", 0.5, 0.3333, 0.4739], ["C", 0.6667, 0.6667, 0.4739], ["C", 0.8333, 0.0, 0.4739], ["C", 0.6667, 0.1667, 0.4739], ["C", 0.8333, 0.5, 0.4739], ["C", 0.0, 0.8333, 0.4739], ["C", 0.0, 0.3333, 0.4739], ["Si", 0.1667, 0.6667, 0.4327], ["Si", 0.3333, 0.0, 0.4327], ["Si", 0.1667, 0.1667, 0.4327], ["Si", 0.3333, 0.5, 0.4327], ["Si", 0.5, 0.8333, 0.4327], ["Si", 0.5, 0.3333, 0.4327], ["Si", 0.6667, 0.6667, 0.4327], ["Si", 0.8333, 0.0, 0.4327], ["Si", 0.6667, 0.1667, 0.4327], ["Si", 0.8333, 0.5, 0.4327], ["Si", 0.0, 0.8333, 0.4327], ["Si", 0.0, 0.3333, 0.4327], ["C", 1.0, 0.5, 0.4191], ["C", 0.1667, 0.8333, 0.4191], ["C", 0.0, 0.0, 0.4191], ["C", 0.1667, 0.3333, 0.4191], ["C", 0.3333, 0.6667, 0.4191], ["C", 0.3333, 0.1667, 0.4191], ["C", 0.5, 0.5, 0.4191], ["C", 0.6667, 0.8333, 0.4191], ["C", 0.5, 1.0, 0.4191], ["C", 0.6667, 0.3333, 0.4191], ["C", 0.8333, 0.6667, 0.4191], ["C", 0.8333, 0.1667, 0.4191], ["Si", 1.0, 0.5, 0.3779], ["Si", 0.1667, 0.8333, 0.3779], ["Si", 0.0, 0.0, 0.3779], ["Si", 0.1667, 0.3333, 0.3779], ["Si", 0.3333, 0.6667, 0.3779], ["Si", 0.3333, 0.1667, 0.3779], ["Si", 0.5, 0.5, 0.3779], ["Si", 0.6667, 0.8333, 0.3779], ["Si", 0.5, 1.0, 0.3779], ["Si", 0.6667, 0.3333, 0.3779], ["Si", 0.8333, 0.6667, 0.3779], ["Si", 0.8333, 0.1667, 0.3779], ["C", 0.1667, 0.6667, 0.3641], ["C", 0.3333, 0.0, 0.3641], ["C", 0.1667, 0.1667, 0.3641], ["C", 0.3333, 0.5, 0.3641], ["C", 0.5, 0.8333, 0.3641], ["C", 0.5, 0.3333, 0.3641], ["C", 0.6667, 0.6667, 0.3641], ["C", 0.8333, 0.0, 0.3641], ["C", 0.6667, 0.1667, 0.3641], ["C", 0.8333, 0.5, 0.3641], ["C", 0.0, 0.8333, 0.3641], ["C", 0.0, 0.3333, 0.3641], ["H", 0.1667, 0.6667, 0.3408], ["H", 0.3333, 0.0, 0.3408], ["H", 0.1667, 0.1667, 0.3408], ["H", 0.3333, 0.5, 0.3408], ["H", 0.5, 0.8333, 0.3408], ["H", 0.5, 0.3333, 0.3408], ["H", 0.6667, 0.6667, 0.3408], ["H", 0.8333, 0.0, 0.3408], ["H", 0.6667, 0.1667, 0.3408], ["H", 0.8333, 0.5, 0.3408], ["H", 0.0, 0.8333, 0.3408], ["H", 0.0, 0.3333, 0.3408], ["Si", 0.997, 0.5097, 0.9981], ["Si", 0.1695, 0.8359, 0.0081], ["Si", 0.0023, 0.9967, 0.9971], ["Si", 0.1626, 0.3364, 0.9977], ["Si", 0.3405, 0.6679, 0.0003], ["Si", 0.3363, 0.171, 0.0], ["Si", 0.5035, 0.5034, 0.999], ["Si", 0.6701, 0.8405, 0.9999], ["Si", 0.5079, 0.0059, 0.0015], ["Si", 0.6684, 0.3381, 0.0009], ["Si", 0.8298, 0.671, 0.0018], ["Si", 0.842, 0.1729, 0.9984], ["C", 0.1712, 0.6685, 0.0127], ["C", 0.337, 0.0039, 0.014], ["C", 0.1664, 0.1685, 0.0112], ["C", 0.3335, 0.4985, 0.0127], ["C", 0.5018, 0.8364, 0.014], ["C", 0.5003, 0.3367, 0.0141], ["C", 0.6633, 0.6713, 0.0146], ["C", 0.8393, 0.0036, 0.0129], ["C", 0.6738, 0.1726, 0.0142], ["C", 0.8328, 0.5044, 0.0143], ["C", 0.0019, 0.8347, 0.0145], ["C", 0.0013, 0.3419, 0.0123], ["Si", 0.1671, 0.6657, 0.0554], ["Si", 0.3346, 0.0014, 0.056], ["Si", 0.1662, 0.1675, 0.0538], ["Si", 0.3336, 0.499, 0.0544], ["Si", 0.5009, 0.8337, 0.0551], ["Si", 0.5, 0.3346, 0.055], ["Si", 0.6653, 0.6672, 0.0552], ["Si", 0.8347, 0.0008, 0.0543], ["Si", 0.669, 0.1681, 0.055], ["Si", 0.8328, 0.4997, 0.0551], ["Si", 0.9996, 0.8338, 0.0559], ["Si", 0.9994, 0.3345, 0.0541], ["C", 0.1667, 0.5, 0.0685], ["C", 0.3333, 0.8333, 0.0685], ["C", 0.1667, 1.0, 0.0685], ["C", 0.3333, 0.3333, 0.0685], ["C", 0.5, 0.6667, 0.0685], ["C", 0.5, 0.1667, 0.0685], ["C", 0.6667, 0.5, 0.0685], ["C", 0.8333, 0.8333, 0.0685], ["C", 0.6667, 1.0, 0.0685], ["C", 0.8333, 0.3333, 0.0685], ["C", 0.0, 0.6667, 0.0685], ["C", 0.0, 0.1667, 0.0685], ["Si", 0.1667, 0.5, 0.1098], ["Si", 0.3333, 0.8333, 0.1098], ["Si", 0.1667, 1.0, 0.1098], ["Si", 0.3333, 0.3333, 0.1098], ["Si", 0.5, 0.6667, 0.1098], ["Si", 0.5, 0.1667, 0.1098], ["Si", 0.6667, 0.5, 0.1098], ["Si", 0.8333, 0.8333, 0.1098], ["Si", 0.6667, 1.0, 0.1098], ["Si", 0.8333, 0.3333, 0.1098], ["Si", 0.0, 0.6667, 0.1098], ["Si", 0.0, 0.1667, 0.1098], ["C", 0.1667, 0.6667, 0.1235], ["C", 0.3333, 0.0, 0.1235], ["C", 0.1667, 0.1667, 0.1235], ["C", 0.3333, 0.5, 0.1235], ["C", 0.5, 0.8333, 0.1235], ["C", 0.5, 0.3333, 0.1235], ["C", 0.6667, 0.6667, 0.1235], ["C", 0.8333, 0.0, 0.1235], ["C", 0.6667, 0.1667, 0.1235], ["C", 0.8333, 0.5, 0.1235], ["C", 0.0, 0.8333, 0.1235], ["C", 0.0, 0.3333, 0.1235], ["Si", 0.1667, 0.6667, 0.1647], ["Si", 0.3333, 0.0, 0.1647], ["Si", 0.1667, 0.1667, 0.1647], ["Si", 0.3333, 0.5, 0.1647], ["Si", 0.5, 0.8333, 0.1647], ["Si", 0.5, 0.3333, 0.1647], ["Si", 0.6667, 0.6667, 0.1647], ["Si", 0.8333, 0.0, 0.1647], ["Si", 0.6667, 0.1667, 0.1647], ["Si", 0.8333, 0.5, 0.1647], ["Si", 0.0, 0.8333, 0.1647], ["Si", 0.0, 0.3333, 0.1647], ["C", 1.0, 0.5, 0.1783], ["C", 0.1667, 0.8333, 0.1783], ["C", 0.0, 0.0, 0.1783], ["C", 0.1667, 0.3333, 0.1783], ["C", 0.3333, 0.6667, 0.1783], ["C", 0.3333, 0.1667, 0.1783], ["C", 0.5, 0.5, 0.1783], ["C", 0.6667, 0.8333, 0.1783], ["C", 0.5, 1.0, 0.1783], ["C", 0.6667, 0.3333, 0.1783], ["C", 0.8333, 0.6667, 0.1783], ["C", 0.8333, 0.1667, 0.1783], ["Si", 1.0, 0.5, 0.2196], ["Si", 0.1667, 0.8333, 0.2196], ["Si", 0.0, 0.0, 0.2196], ["Si", 0.1667, 0.3333, 0.2196], ["Si", 0.3333, 0.6667, 0.2196], ["Si", 0.3333, 0.1667, 0.2196], ["Si", 0.5, 0.5, 0.2196], ["Si", 0.6667, 0.8333, 0.2196], ["Si", 0.5, 1.0, 0.2196], ["Si", 0.6667, 0.3333, 0.2196], ["Si", 0.8333, 0.6667, 0.2196], ["Si", 0.8333, 0.1667, 0.2196], ["C", 0.1667, 0.6667, 0.2333], ["C", 0.3333, 0.0, 0.2333], ["C", 0.1667, 0.1667, 0.2333], ["C", 0.3333, 0.5, 0.2333], ["C", 0.5, 0.8333, 0.2333], ["C", 0.5, 0.3333, 0.2333], ["C", 0.6667, 0.6667, 0.2333], ["C", 0.8333, 0.0, 0.2333], ["C", 0.6667, 0.1667, 0.2333], ["C", 0.8333, 0.5, 0.2333], ["C", 0.0, 0.8333, 0.2333], ["C", 0.0, 0.3333, 0.2333], ["H", 0.1667, 0.6667, 0.2566], ["H", 0.3333, 0.0, 0.2566], ["H", 0.1667, 0.1667, 0.2566], ["H", 0.3333, 0.5, 0.2566], ["H", 0.5, 0.8333, 0.2566], ["H", 0.5, 0.3333, 0.2566], ["H", 0.6667, 0.6667, 0.2566], ["H", 0.8333, 0.0, 0.2566], ["H", 0.6667, 0.1667, 0.2566], ["H", 0.8333, 0.5, 0.2566], ["H", 0.0, 0.8333, 0.2566], ["H", 0.0, 0.3333, 0.2566], ["N", 0.1836, 0.8711, 0.6337], ["Si", 0.5742, 0.6768, 0.6546], ["N", 0.5501, 0.085, 0.867], ["O", 0.4666, 0.4931, 0.854], ["O", 0.2803, 0.8754, 0.7756], ["O", 0.73, 0.748, 0.7736], ["O", 0.9755, 0.3472, 0.841], ["O", 0.9663, 0.4726, 0.6334], ["N", 0.2679, 0.4095, 0.7], ["O", 0.6471, 0.0056, 0.9157], ["O", 0.7023, 0.2987, 0.7248], ["N", 0.8739, 0.8903, 0.8985], ["N", 0.9018, 0.0208, 0.7822], ["Si", 0.5095, 0.2185, 0.8563], ["O", 0.186, 0.3171, 0.8557], ["Si", 0.1468, 0.441, 0.8424], ["O", 0.9311, 0.2657, 0.7777], ["O", 0.4808, 0.0189, 0.6325], ["Si", 0.4127, 0.4852, 0.7236], ["O", 0.1813, 0.6181, 0.6769], ["N", 0.5172, 0.5131, 0.9598], ["Si", 0.4273, 0.5873, 0.9436], ["O", 0.1751, 0.8251, 0.8597], ["O", 0.6794, 0.3202, 0.6314], ["Si", 0.0872, 0.9096, 0.6602], ["Si", 0.4419, 0.916, 0.7857], ["Si", 0.8153, 0.3811, 0.654], ["O", 0.5318, 0.2218, 0.8205], ["O", 0.84, 0.6722, 0.6322], ["N", 0.8067, 0.5521, 0.9201], ["O", 0.8139, 0.595, 0.7255], ["Si", 0.9503, 0.5229, 0.9275], ["Si", 0.5142, 0.0177, 0.9009], ["O", 0.5271, 0.844, 0.7703], ["Si", 0.6715, 0.4475, 0.7327], ["O", 0.9558, 0.868, 0.7396], ["O", 0.474, 0.605, 0.7921], ["Si", 0.1506, 0.3446, 0.7298], ["O", 0.0139, 0.8419, 0.7935], ["Si", 0.3094, 0.9594, 0.7038], ["N", 0.3357, 0.1881, 0.8637], ["Si", 0.5744, 0.9734, 0.8432], ["O", 0.1427, 0.3404, 0.9622], ["Si", 0.1924, 0.833, 0.8949], ["O", 0.1249, 0.6811, 0.8115], ["O", 0.7923, 0.1187, 0.7308], ["Zr", 0.9017, 0.1626, 0.8155], ["Si", 0.694, 0.5137, 0.9489], ["N", 0.364, 0.3276, 0.8072], ["Si", 0.1071, 0.7648, 0.7828], ["O", 0.6571, 0.5027, 0.8144], ["Si", 0.7849, 0.8652, 0.8664], ["O", 0.3549, 0.6566, 0.9646], ["O", 0.0047, 0.964, 0.9628], ["Si", 0.6336, 0.5297, 0.8486], ["O", 0.4643, 0.6917, 0.6762], ["O", 0.6339, 0.8779, 0.8617], ["O", 0.9201, 0.0138, 0.8495], ["O", 0.3895, 0.8866, 0.6843], ["Si", 0.9918, 0.7487, 0.725], ["O", 0.9962, 0.5466, 0.964], ["O", 0.1556, 0.9549, 0.9068], ["O", 0.0134, 0.985, 0.6378], ["Si", 0.8233, 0.653, 0.668], ["Si", 0.3392, 0.0285, 0.645], ["N", 0.9748, 0.7796, 0.6843], ["Si", 0.3283, 0.4492, 0.7896], ["O", 0.3429, 0.7119, 0.6322], ["O", 0.6622, 0.8655, 0.9641], ["N", 0.8518, 0.2748, 0.6747], ["O", 0.5222, 0.6534, 0.734], ["O", 0.6956, 0.0684, 0.8201], ["Si", 0.2434, 0.7544, 0.837], ["N", 0.4161, 0.8726, 0.8234], ["O", 0.0735, 0.6977, 0.915], ["Si", 0.5552, 0.1835, 0.748], ["O", 0.4884, 0.1393, 0.9174], ["Si", 0.5688, 0.718, 0.7668], ["O", 0.3568, 0.1761, 0.6301], ["N", 0.2439, 0.6151, 0.8588], ["N", 0.8475, 0.1617, 0.9602], ["O", 0.5293, 0.4303, 0.7159], ["Si", 0.3424, 0.734, 0.6678], ["Si", 0.3427, 0.6778, 0.89], ["Zr", 0.9359, 0.8032, 0.9299], ["O", 0.0593, 0.1722, 0.7369], ["N", 0.5823, 0.3428, 0.7641], ["Si", 0.0054, 0.2773, 0.937], ["O", 0.151, 0.3443, 0.6345], ["Si", 0.9155, 0.137, 0.7557], ["O", 0.5461, 0.0821, 0.7743], ["Zr", 0.1042, 0.4095, 0.674], ["O", 0.2061, 0.4595, 0.8091], ["N", 0.406, 0.5956, 0.9091], ["Zr", 0.0864, 0.0844, 0.884], ["Si", 0.6803, 0.0183, 0.9502], ["O", 0.6301, 0.3899, 0.8657], ["O", 0.1743, 0.8408, 0.7211], ["N", 0.2924, 0.4197, 0.7538], ["Si", 0.3403, 0.3272, 0.8451], ["O", 0.6869, 0.6705, 0.6765], ["N", 0.8083, 0.6734, 0.9661], ["Si", 0.903, 0.8698, 0.7727], ["O", 0.0567, 0.1889, 0.9147], ["O", 0.022, 0.6677, 0.7554], ["Si", 0.5357, 0.3485, 0.7997], ["O", 0.7894, 0.49, 0.6741], ["O", 0.7399, 0.7004, 0.8556], ["Si", 0.5094, 0.174, 0.9518], ["O", 0.5058, 0.5329, 0.6335], ["N", 0.9835, 0.3951, 0.9177], ["O", 0.3588, 0.1582, 0.9649], ["N", 0.3596, 0.8426, 0.9], ["N", 0.6497, 0.3416, 0.9631], ["O", 0.6547, 0.8197, 0.6332], ["N", 0.2543, 0.0312, 0.677], ["Si", 0.845, 0.2689, 0.7118], ["N", 0.0209, 0.3831, 0.719], ["O", 0.4327, 0.0867, 0.7244], ["N", 0.534, 0.0332, 0.9646]]}, "structure_after_r2scan": {"lattice_angstrom": [[9.228, 5.328, 0.0], [-9.228, 5.328, 0.0], [0.0, 0.0, 45.871]], "sites_fractional": [["Si", 0.9929, 0.4963, 0.5979], ["Si", 0.1651, 0.8354, 0.5972], ["Si", 0.0056, 0.9961, 0.6018], ["Si", 0.1652, 0.3337, 0.5996], ["Si", 0.3313, 0.672, 0.598], ["Si", 0.3362, 0.1702, 0.5956], ["Si", 0.4991, 0.5049, 0.5979], ["Si", 0.6621, 0.8291, 0.5982], ["Si", 0.4947, 0.0002, 0.5972], ["Si", 0.6669, 0.3333, 0.5966], ["Si", 0.8325, 0.6662, 0.597], ["Si", 0.8327, 0.1657, 0.591], ["C", 0.1614, 0.6642, 0.5846], ["C", 0.3323, 0.0005, 0.5819], ["C", 0.1648, 0.1663, 0.5853], ["C", 0.3306, 0.502, 0.5848], ["C", 0.5002, 0.836, 0.5839], ["C", 0.5023, 0.3385, 0.5838], ["C", 0.6667, 0.6676, 0.5834], ["C", 0.8352, 0.9979, 0.587], ["C", 0.6647, 0.1643, 0.5832], ["C", 0.8314, 0.4996, 0.5831], ["C", 0.9979, 0.833, 0.5838], ["C", 0.999, 0.3331, 0.5836], ["Si", 0.1652, 0.6661, 0.5431], ["Si", 0.3327, 0.9994, 0.542], ["Si", 0.1659, 0.1659, 0.5435], ["Si", 0.3328, 0.5002, 0.5433], ["Si", 0.4996, 0.8334, 0.5428], ["Si", 0.5008, 0.3353, 0.5427], ["Si", 0.6662, 0.6664, 0.5427], ["Si", 0.8342, 0.9989, 0.5428], ["Si", 0.6658, 0.166, 0.5417], ["Si", 0.8332, 0.5006, 0.5425], ["Si", 0.0002, 0.8339, 0.543], ["Si", 0.0004, 0.3339, 0.5421], ["C", 0.1667, 0.5, 0.5289], ["C", 0.3333, 0.8333, 0.5289], ["C", 0.1667, 1.0, 0.5289], ["C", 0.3333, 0.3333, 0.5289], ["C", 0.5, 0.6667, 0.5289], ["C", 0.5, 0.1667, 0.5289], ["C", 0.6667, 0.5, 0.5289], ["C", 0.8333, 0.8333, 0.5289], ["C", 0.6667, 1.0, 0.5289], ["C", 0.8333, 0.3333, 0.5289], ["C", 0.0, 0.6667, 0.5289], ["C", 0.0, 0.1667, 0.5289], ["Si", 0.1667, 0.5, 0.4876], ["Si", 0.3333, 0.8333, 0.4876], ["Si", 0.1667, 1.0, 0.4876], ["Si", 0.3333, 0.3333, 0.4876], ["Si", 0.5, 0.6667, 0.4876], ["Si", 0.5, 0.1667, 0.4876], ["Si", 0.6667, 0.5, 0.4876], ["Si", 0.8333, 0.8333, 0.4876], ["Si", 0.6667, 1.0, 0.4876], ["Si", 0.8333, 0.3333, 0.4876], ["Si", 0.0, 0.6667, 0.4876], ["Si", 0.0, 0.1667, 0.4876], ["C", 0.1667, 0.6667, 0.4739], ["C", 0.3333, 0.0, 0.4739], ["C", 0.1667, 0.1667, 0.4739], ["C", 0.3333, 0.5, 0.4739], ["C", 0.5, 0.8333, 0.4739], ["C", 0.5, 0.3333, 0.4739], ["C", 0.6667, 0.6667, 0.4739], ["C", 0.8333, 0.0, 0.4739], ["C", 0.6667, 0.1667, 0.4739], ["C", 0.8333, 0.5, 0.4739], ["C", 0.0, 0.8333, 0.4739], ["C", 0.0, 0.3333, 0.4739], ["Si", 0.1667, 0.6667, 0.4327], ["Si", 0.3333, 0.0, 0.4327], ["Si", 0.1667, 0.1667, 0.4327], ["Si", 0.3333, 0.5, 0.4327], ["Si", 0.5, 0.8333, 0.4327], ["Si", 0.5, 0.3333, 0.4327], ["Si", 0.6667, 0.6667, 0.4327], ["Si", 0.8333, 0.0, 0.4327], ["Si", 0.6667, 0.1667, 0.4327], ["Si", 0.8333, 0.5, 0.4327], ["Si", 0.0, 0.8333, 0.4327], ["Si", 0.0, 0.3333, 0.4327], ["C", 1.0, 0.5, 0.4191], ["C", 0.1667, 0.8333, 0.4191], ["C", 0.0, 0.0, 0.4191], ["C", 0.1667, 0.3333, 0.4191], ["C", 0.3333, 0.6667, 0.4191], ["C", 0.3333, 0.1667, 0.4191], ["C", 0.5, 0.5, 0.4191], ["C", 0.6667, 0.8333, 0.4191], ["C", 0.5, 1.0, 0.4191], ["C", 0.6667, 0.3333, 0.4191], ["C", 0.8333, 0.6667, 0.4191], ["C", 0.8333, 0.1667, 0.4191], ["Si", 1.0, 0.5, 0.3779], ["Si", 0.1667, 0.8333, 0.3779], ["Si", 0.0, 0.0, 0.3779], ["Si", 0.1667, 0.3333, 0.3779], ["Si", 0.3333, 0.6667, 0.3779], ["Si", 0.3333, 0.1667, 0.3779], ["Si", 0.5, 0.5, 0.3779], ["Si", 0.6667, 0.8333, 0.3779], ["Si", 0.5, 1.0, 0.3779], ["Si", 0.6667, 0.3333, 0.3779], ["Si", 0.8333, 0.6667, 0.3779], ["Si", 0.8333, 0.1667, 0.3779], ["C", 0.1667, 0.6667, 0.3641], ["C", 0.3333, 0.0, 0.3641], ["C", 0.1667, 0.1667, 0.3641], ["C", 0.3333, 0.5, 0.3641], ["C", 0.5, 0.8333, 0.3641], ["C", 0.5, 0.3333, 0.3641], ["C", 0.6667, 0.6667, 0.3641], ["C", 0.8333, 0.0, 0.3641], ["C", 0.6667, 0.1667, 0.3641], ["C", 0.8333, 0.5, 0.3641], ["C", 0.0, 0.8333, 0.3641], ["C", 0.0, 0.3333, 0.3641], ["H", 0.1667, 0.6667, 0.3408], ["H", 0.3333, 0.0, 0.3408], ["H", 0.1667, 0.1667, 0.3408], ["H", 0.3333, 0.5, 0.3408], ["H", 0.5, 0.8333, 0.3408], ["H", 0.5, 0.3333, 0.3408], ["H", 0.6667, 0.6667, 0.3408], ["H", 0.8333, 0.0, 0.3408], ["H", 0.6667, 0.1667, 0.3408], ["H", 0.8333, 0.5, 0.3408], ["H", 0.0, 0.8333, 0.3408], ["H", 0.0, 0.3333, 0.3408], ["Si", 0.9961, 0.5053, 0.998], ["Si", 0.1678, 0.8329, 0.0073], ["Si", 0.0019, 0.9927, 0.9968], ["Si", 0.1618, 0.3325, 0.9975], ["Si", 0.3396, 0.6643, 0.9999], ["Si", 0.3359, 0.1675, 0.9996], ["Si", 0.5033, 0.5004, 0.999], ["Si", 0.6695, 0.8368, 0.0001], ["Si", 0.5071, 0.002, 0.0014], ["Si", 0.6674, 0.3337, 0.0006], ["Si", 0.8292, 0.6673, 0.0015], ["Si", 0.8411, 0.1686, 0.9982], ["C", 0.1705, 0.6657, 0.0124], ["C", 0.336, 0.0006, 0.0139], ["C", 0.1663, 0.1656, 0.011], ["C", 0.3326, 0.4953, 0.0126], ["C", 0.5007, 0.8327, 0.0141], ["C", 0.5, 0.3336, 0.0141], ["C", 0.6632, 0.6684, 0.0146], ["C", 0.8389, 0.0004, 0.013], ["C", 0.673, 0.1692, 0.0142], ["C", 0.8324, 0.5006, 0.0143], ["C", 0.0008, 0.8314, 0.0147], ["C", 0.0008, 0.3383, 0.0123], ["Si", 0.1671, 0.6657, 0.0552], ["Si", 0.3341, 0.0006, 0.0557], ["Si", 0.1663, 0.1669, 0.0536], ["Si", 0.3335, 0.4985, 0.0542], ["Si", 0.5005, 0.833, 0.055], ["Si", 0.4997, 0.3341, 0.0548], ["Si", 0.6652, 0.6667, 0.055], ["Si", 0.8348, 0.0003, 0.0541], ["Si", 0.6691, 0.1678, 0.0548], ["Si", 0.8326, 0.4989, 0.0549], ["Si", 0.9994, 0.8332, 0.0557], ["Si", 0.9991, 0.3338, 0.0539], ["C", 0.1667, 0.5, 0.0685], ["C", 0.3333, 0.8333, 0.0685], ["C", 0.1667, 1.0, 0.0685], ["C", 0.3333, 0.3333, 0.0685], ["C", 0.5, 0.6667, 0.0685], ["C", 0.5, 0.1667, 0.0685], ["C", 0.6667, 0.5, 0.0685], ["C", 0.8333, 0.8333, 0.0685], ["C", 0.6667, 1.0, 0.0685], ["C", 0.8333, 0.3333, 0.0685], ["C", 0.0, 0.6667, 0.0685], ["C", 0.0, 0.1667, 0.0685], ["Si", 0.1667, 0.5, 0.1098], ["Si", 0.3333, 0.8333, 0.1098], ["Si", 0.1667, 1.0, 0.1098], ["Si", 0.3333, 0.3333, 0.1098], ["Si", 0.5, 0.6667, 0.1098], ["Si", 0.5, 0.1667, 0.1098], ["Si", 0.6667, 0.5, 0.1098], ["Si", 0.8333, 0.8333, 0.1098], ["Si", 0.6667, 1.0, 0.1098], ["Si", 0.8333, 0.3333, 0.1098], ["Si", 0.0, 0.6667, 0.1098], ["Si", 0.0, 0.1667, 0.1098], ["C", 0.1667, 0.6667, 0.1235], ["C", 0.3333, 0.0, 0.1235], ["C", 0.1667, 0.1667, 0.1235], ["C", 0.3333, 0.5, 0.1235], ["C", 0.5, 0.8333, 0.1235], ["C", 0.5, 0.3333, 0.1235], ["C", 0.6667, 0.6667, 0.1235], ["C", 0.8333, 0.0, 0.1235], ["C", 0.6667, 0.1667, 0.1235], ["C", 0.8333, 0.5, 0.1235], ["C", 0.0, 0.8333, 0.1235], ["C", 0.0, 0.3333, 0.1235], ["Si", 0.1667, 0.6667, 0.1647], ["Si", 0.3333, 0.0, 0.1647], ["Si", 0.1667, 0.1667, 0.1647], ["Si", 0.3333, 0.5, 0.1647], ["Si", 0.5, 0.8333, 0.1647], ["Si", 0.5, 0.3333, 0.1647], ["Si", 0.6667, 0.6667, 0.1647], ["Si", 0.8333, 0.0, 0.1647], ["Si", 0.6667, 0.1667, 0.1647], ["Si", 0.8333, 0.5, 0.1647], ["Si", 0.0, 0.8333, 0.1647], ["Si", 0.0, 0.3333, 0.1647], ["C", 1.0, 0.5, 0.1783], ["C", 0.1667, 0.8333, 0.1783], ["C", 0.0, 0.0, 0.1783], ["C", 0.1667, 0.3333, 0.1783], ["C", 0.3333, 0.6667, 0.1783], ["C", 0.3333, 0.1667, 0.1783], ["C", 0.5, 0.5, 0.1783], ["C", 0.6667, 0.8333, 0.1783], ["C", 0.5, 1.0, 0.1783], ["C", 0.6667, 0.3333, 0.1783], ["C", 0.8333, 0.6667, 0.1783], ["C", 0.8333, 0.1667, 0.1783], ["Si", 1.0, 0.5, 0.2196], ["Si", 0.1667, 0.8333, 0.2196], ["Si", 0.0, 0.0, 0.2196], ["Si", 0.1667, 0.3333, 0.2196], ["Si", 0.3333, 0.6667, 0.2196], ["Si", 0.3333, 0.1667, 0.2196], ["Si", 0.5, 0.5, 0.2196], ["Si", 0.6667, 0.8333, 0.2196], ["Si", 0.5, 1.0, 0.2196], ["Si", 0.6667, 0.3333, 0.2196], ["Si", 0.8333, 0.6667, 0.2196], ["Si", 0.8333, 0.1667, 0.2196], ["C", 0.1667, 0.6667, 0.2333], ["C", 0.3333, 0.0, 0.2333], ["C", 0.1667, 0.1667, 0.2333], ["C", 0.3333, 0.5, 0.2333], ["C", 0.5, 0.8333, 0.2333], ["C", 0.5, 0.3333, 0.2333], ["C", 0.6667, 0.6667, 0.2333], ["C", 0.8333, 0.0, 0.2333], ["C", 0.6667, 0.1667, 0.2333], ["C", 0.8333, 0.5, 0.2333], ["C", 0.0, 0.8333, 0.2333], ["C", 0.0, 0.3333, 0.2333], ["H", 0.1667, 0.6667, 0.2566], ["H", 0.3333, 0.0, 0.2566], ["H", 0.1667, 0.1667, 0.2566], ["H", 0.3333, 0.5, 0.2566], ["H", 0.5, 0.8333, 0.2566], ["H", 0.5, 0.3333, 0.2566], ["H", 0.6667, 0.6667, 0.2566], ["H", 0.8333, 0.0, 0.2566], ["H", 0.6667, 0.1667, 0.2566], ["H", 0.8333, 0.5, 0.2566], ["H", 0.0, 0.8333, 0.2566], ["H", 0.0, 0.3333, 0.2566], ["N", 0.1821, 0.8672, 0.6336], ["Si", 0.5727, 0.6692, 0.6548], ["N", 0.548, 0.0681, 0.8667], ["O", 0.4648, 0.477, 0.8543], ["O", 0.274, 0.8584, 0.776], ["O", 0.7218, 0.7279, 0.7733], ["O", 0.9704, 0.3269, 0.8417], ["O", 0.9649, 0.4664, 0.6332], ["N", 0.2636, 0.3919, 0.7], ["O", 0.6452, 0.994, 0.9158], ["O", 0.7003, 0.2824, 0.7249], ["N", 0.8731, 0.8777, 0.8985], ["N", 0.8963, 0.0016, 0.7819], ["Si", 0.5078, 0.2019, 0.8563], ["O", 0.1847, 0.3004, 0.8564], ["Si", 0.1417, 0.4213, 0.8427], ["O", 0.9203, 0.2438, 0.7769], ["O", 0.4796, 0.015, 0.6326], ["Si", 0.4074, 0.4636, 0.7239], ["O", 0.1788, 0.6062, 0.6774], ["N", 0.5176, 0.5085, 0.96], ["Si", 0.4251, 0.5787, 0.9436], ["O", 0.1708, 0.8076, 0.8593], ["O", 0.6794, 0.3165, 0.6313], ["Si", 0.0848, 0.9026, 0.6604], ["Si", 0.4358, 0.897, 0.7857], ["Si", 0.8154, 0.3732, 0.6539], ["O", 0.5296, 0.2049, 0.8206], ["O", 0.838, 0.6648, 0.6321], ["N", 0.8062, 0.544, 0.9201], ["O", 0.8115, 0.5787, 0.7253], ["Si", 0.9494, 0.5135, 0.9272], ["Si", 0.5115, 0.0035, 0.9007], ["O", 0.5189, 0.8243, 0.7696], ["Si", 0.6695, 0.4314, 0.7328], ["O", 0.9508, 0.8502, 0.7401], ["O", 0.4649, 0.5851, 0.7919], ["Si", 0.1448, 0.3236, 0.7297], ["O", 0.004, 0.8176, 0.7939], ["Si", 0.3054, 0.9482, 0.704], ["N", 0.3343, 0.1724, 0.8639], ["Si", 0.5713, 0.9547, 0.8431], ["O", 0.1424, 0.334, 0.962], ["Si", 0.1909, 0.8209, 0.8943], ["O", 0.1197, 0.6602, 0.8114], ["O", 0.7858, 0.0984, 0.7296], ["Zr", 0.898, 0.1464, 0.8148], ["Si", 0.6933, 0.5073, 0.9488], ["N", 0.361, 0.3092, 0.8075], ["Si", 0.1011, 0.7451, 0.783], ["O", 0.6541, 0.4865, 0.8147], ["Si", 0.7828, 0.8493, 0.8665], ["O", 0.3545, 0.6514, 0.9643], ["O", 0.0059, 0.9581, 0.9628], ["Si", 0.6321, 0.5134, 0.8489], ["O", 0.4611, 0.6821, 0.6761], ["O", 0.631, 0.8603, 0.8619], ["O", 0.9182, 0.9967, 0.8494], ["O", 0.3859, 0.8774, 0.6838], ["Si", 0.9892, 0.7336, 0.7254], ["O", 0.9952, 0.5385, 0.9637], ["O", 0.1548, 0.9433, 0.9062], ["O", 0.011, 0.9778, 0.6377], ["Si", 0.8217, 0.6442, 0.668], ["Si", 0.3375, 0.0227, 0.6453], ["N", 0.9725, 0.7714, 0.6842], ["Si", 0.322, 0.4272, 0.7896], ["O", 0.339, 0.7054, 0.6323], ["O", 0.6614, 0.8602, 0.9644], ["N", 0.8486, 0.2634, 0.674], ["O", 0.5131, 0.6322, 0.734], ["O", 0.6915, 0.0474, 0.8195], ["Si", 0.2389, 0.7356, 0.8367], ["N", 0.4122, 0.8532, 0.8234], ["O", 0.0731, 0.6868, 0.9148], ["Si", 0.5523, 0.1673, 0.7484], ["O", 0.4862, 0.1264, 0.917], ["Si", 0.5606, 0.6981, 0.7667], ["O", 0.355, 0.1703, 0.6305], ["N", 0.2392, 0.5966, 0.8587], ["N", 0.8462, 0.1553, 0.9601], ["O", 0.527, 0.4128, 0.7158], ["Si", 0.3387, 0.7237, 0.668], ["Si", 0.3393, 0.6627, 0.8897], ["Zr", 0.9395, 0.7947, 0.9296], ["O", 0.0515, 0.1511, 0.7363], ["N", 0.5814, 0.3272, 0.7644], ["Si", 0.0046, 0.2685, 0.9366], ["O", 0.1487, 0.3369, 0.6341], ["Si", 0.9066, 0.1147, 0.755], ["O", 0.5413, 0.0632, 0.7741], ["Zr", 0.1037, 0.398, 0.6745], ["O", 0.1971, 0.434, 0.8091], ["N", 0.4061, 0.584, 0.909], ["Zr", 0.0873, 0.0759, 0.8834], ["Si", 0.6794, 0.0114, 0.9501], ["O", 0.6287, 0.3733, 0.8659], ["O", 0.1711, 0.8265, 0.7208], ["N", 0.2866, 0.3945, 0.7538], ["Si", 0.3392, 0.3113, 0.8453], ["O", 0.6832, 0.6582, 0.6764], ["N", 0.8084, 0.6664, 0.9659], ["Si", 0.8955, 0.8488, 0.7731], ["O", 0.0547, 0.1776, 0.9147], ["O", 0.0197, 0.6505, 0.7551], ["Si", 0.5336, 0.3322, 0.8001], ["O", 0.792, 0.4828, 0.674], ["O", 0.7388, 0.6845, 0.8559], ["Si", 0.5087, 0.1665, 0.9512], ["O", 0.5031, 0.5271, 0.6331], ["N", 0.984, 0.3869, 0.9173], ["O", 0.3592, 0.1525, 0.9646], ["N", 0.3568, 0.8282, 0.8998], ["N", 0.648, 0.3342, 0.9628], ["O", 0.6529, 0.8127, 0.6335], ["N", 0.2519, 0.0224, 0.6773], ["Si", 0.8401, 0.2508, 0.7113], ["N", 0.0165, 0.3646, 0.7187], ["O", 0.4303, 0.0737, 0.7244], ["N", 0.5344, 0.0279, 0.9646]]}, "definitions": "The barrier for holes is the channel's valence edge less the insulator's, and that for electrons is the insulator's conduction edge less the channel's. By our own rule, the glass's valence edge passes over one filled level for every 20 anions, which in oxides usually puts it 0.2 to 0.7 eV under the highest, and with nitrogen can put it further. Its conduction edge passes over up to as many empty levels that are spread over fewer than ten atoms.", "run_times": ["r²SCAN and HSE06 on the channel's crystal (8 atoms): 8 s on 16 vCPUs (Intel Xeon).", "melt, quench and vibrations of the glass with PET-MAD, 6 runs (115 atoms): 2,120 to 2,953 s each on 4 vCPUs (AMD EPYC).", "r²SCAN relaxation of the glass in the DFT code, 5 runs (115 atoms): 186 to 619 s each on 16 vCPUs (Intel Xeon).", "levels of the glass in the DFT code, once with HSE06 and twice with dielectric-dependent PBE0, 5 runs (115 atoms): 243 to 343 s each on 16 vCPUs (Intel Xeon).", "r²SCAN relaxation of the glass in the DFT code, with no result: 742 s on 16 vCPUs (Intel Xeon).", "melt and quench of the insulator on the channel with PET-MAD, 10 runs (288 atoms): 856 to 1,780 s each on 16 vCPUs (AMD EPYC, Intel Xeon).", "r²SCAN relaxation of the stack in the DFT code, 10 runs (384 atoms): 138 to 563 s each on 16 vCPUs (AMD EPYC, Intel Xeon)."]}